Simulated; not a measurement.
{"formula": "Ba2LaFe3O9", "space_group": "P-3m1", "property": "surface energy and band edges", "of": {"face": "(1 0 -1 1)", "terminations": ["half a plane of FeO2, with Ba at 0.69 Å beneath it as cut", "half a plane of FeO2, with LaO at 0.60 Å, FeO2 at 1.24 Å and BaO at 1.94 Å beneath it as cut"]}, "method": {"name": "r²SCAN on a slab, with HSE06 for the band edges that are marked so", "program": "dft", "known_error": "Magnets with a gap are untested, and on ten faces of other crystals ionisation energies were on average 0.8 eV too low in r²SCAN and 0.4 eV off in HSE06, and up to 1.7 and 1.1 too low."}, "notes": ["The slab was started in the crystal's magnetic order, and no other was tried at the face.", "The band edges given are the crystal's own.", "The surface stress is rough: in our test on one face of a metal, it went from 0.8 to 1.9 N/m with the mesh and the thickness.", "The moments are sizes, for each element's outermost atoms, however deep those lie. Each is within a sphere whose radius is about 0.4 of its atom's shortest bond, so a change in that bond at the face changes the value by that alone.", "The cut leaves half of one plane on each side, and a face that ends in a whole plane can have very different values.", "The slab's two sides differ, so its energy and stress are their means, and any pair of numbers is in the order of the terminations.", "The slab's atoms weren't shaken in DFT, so any distortion that orders the orbitals at the face may have been missed. In our tests with a U on six faces whose ions have a choice of orbitals, shaking lowered two surface energies, by 12 and 23%.", "The slab is bare and stoichiometric. A learned potential (PET-OMat) chose its cut and starting positions, from which r²SCAN relaxed it, with its middle held. A reconstruction may have been missed.", "The remaining notes are on the crystal's structure and ground state.", "r²SCAN can choose the wrong magnetic order, or give one to a crystal that really has none."], "caution": "Some of these results are doubtful; see the notes after them.", "values": {"mean_surface_energy_J_per_m2": null, "ionisation_energy_eV": [4.38, 4.73], "electron_affinity_eV": [3.96, 4.31], "ionisation_energy_hse06_eV": [5.21, 4.88], "electron_affinity_hse06_eV": [4.44, 4.11], "work_function_eV": [3.93, 4.28], "mean_tensile_surface_stress_averaged_over_directions_N_per_m": -0.5, "outer_atoms_move_out_from_slab_middle_A": [{"O": -0.3, "Fe": -0.35}, {"O": -0.2, "Fe": -0.21}], "moment_within_spheres_of_topmost_atoms_μB": [{"Fe": 3.22}, {"Fe": 3.28}], "their_moment_within_spheres_in_the_crystal_μB": [{"Fe": 3.54}, {"Fe": 3.54}]}, "structure": {"cell": {"a": 5.555, "c": 6.801}, "sites": [["Ba", "2d", "1/3", "2/3", 0.3362], ["La", "1a", 0, 0, 0], ["Fe", "1b", 0, 0, 0.5], ["Fe", "2d", "1/3", "2/3", 0.8316], ["O", "3e", 0.5, 0, 0], ["O", "6i", 0.1647, 0.8353, 0.6808]], "relaxed_in": "r²SCAN", "starting_structure": "a calculated one from the Materials Project", "slab": {"atoms": 150, "thickness_A": 19.6, "surface_cell": {"a": 5.55, "b": 16.66, "gamma": 90.0}}}, "ground_state": {"method": "r²SCAN", "program": "dft", "energy_above_hull_meV_per_atom": 22, "magnetic_order": "antiferromagnetic"}, "notes_on_the_results": {"notes": ["Relaxed in a learned potential, the crystal would itself distort in this face's cell. That may have lowered the surface energy by up to 0.13 J/m², so it isn't given as a value. The slab's free planes may have distorted too, so its other values are less sure.", "The slab has no gap. That may be because its faces have states of their own or charge passes between them, but also because its d or f electrons have filled other orbitals than in the crystal, so all its values are doubtful.", "HSE06 was run on a mesh that is coarse for a slab with no gap, so its band edges are less sure.", "HSE06 changes the step in potential across the face by 0.7 eV, far more than usual, so its band edges are less sure.", "The cut breaks 17.3 Ba–O (2.78 to 2.85 Å), 10.8 Fe–O (1.91 to 2.07 Å) and 8.6 La–O (2.66 to 2.78 Å) bonds per nm², for the two new faces together.", "In r²SCAN+U (U = 2.5 eV on Fe) the crystal has a gap of 0.16 eV. Here it's relaxed and cut without the U, which our slabs keep only for closed shells, or for magnets with a clear gap. The slab's d or f electrons may still have settled in other orbitals than the crystal's, which isn't checked directly.", "Another cut of this face, which the learned potential puts about as low or lower, wasn't calculated to the end or failed a check.", "The remaining notes are on the crystal's structure and ground state.", "In its magnetic order, a distortion shifts atoms by up to 0.06 Å, which is averaged out in the structure that is given.", "Without a U, the gap in r²SCAN of a compound with moments on an open d shell can be several times too narrow."]}, "run_times": {"this_property": ["The learned potential PET-OMat, first guess at the structure, which DFT may not use (30 atoms): 14 s on 4 vCPUs (Intel Xeon).", "The learned potential PET-OMat, screening and relaxations of candidate slabs, 5 runs: from 2.5 min (at most 96 atoms, 1 face) to 10 min (at most 200 atoms, 7 faces) on 16 vCPUs (AMD EPYC), summing to 26 min.", "r²SCAN single point, 30 runs (spin-polarised): from 20 s (30 atoms, 108 k-points) to 30 min (120 atoms, 60 k-points, cell with vacuum) on 16 vCPUs, summing to 3.0 h.", "r²SCAN single point, 16 runs (spin-polarised, cell with vacuum): from 8.2 min (150 atoms, 40 k-points) to 33 min (180 atoms, 30 k-points) on 32 vCPUs, summing to 4.6 h.", "r²SCAN relaxation in a fixed cell, 11 runs (spin-polarised, cell with vacuum): from 4.0 min (90 atoms, 8 k-points, 8 steps) to 15 min (90 atoms, 21 k-points, 10 steps) on 16 vCPUs (AMD EPYC), summing to 93 min.", "r²SCAN relaxation in a fixed cell, 7 runs (spin-polarised, cell with vacuum): from 7.3 min (120 atoms, 14 k-points, 6 steps) to 32 min (180 atoms, 14 k-points, 9 steps) on 32 vCPUs, summing to 2.1 h.", "HSE06 single point with band energies (30 atoms, 36 k-points, bands at 2 k-points, spin-polarised): 2.5 min on 16 vCPUs (AMD EPYC).", "PBEsol+U single point (30 atoms, 9 k-points, spin-polarised): 13 s on 4 vCPUs (Intel Xeon).", "HSE06 single point, 4 runs (spin-polarised): from 49 s (30 atoms, 36 k-points) to 35 min (90 atoms, 8 k-points, cell with vacuum) on 16 vCPUs (AMD EPYC), summing to 82 min.", "HSE06 single point, 3 runs (90 atoms, 8 k-points, spin-polarised, cell with vacuum): 17 to 27 min each on 32 vCPUs (Intel Xeon), summing to 68 min.", "r²SCAN single point with band energies (30 atoms, 36 k-points, bands at 1 k-point, spin-polarised): 24 s on 4 vCPUs (AMD EPYC).", "r²SCAN single point with band energies (150 atoms, 40 k-points, bands at 18 k-points, spin-polarised, cell with vacuum): 9.4 min on 32 vCPUs (AMD EPYC).", "r²SCAN single point with band energies (30 atoms, 81 k-points, bands at 1 k-point, spin-polarised): 16 s on 16 vCPUs (AMD EPYC).", "Together these used 359 vCPU-hours.", "These runs were for 9 cuts of its faces together."]}}